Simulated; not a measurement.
{"formula": "Ba2B2O5", "space_group": "P-1", "property": "Bader charges", "method": {"name": "r²SCAN, with Bader's analysis of the density", "program": "our DFT code", "known_error": "In our tests on over 100 crystals, our DFT code's and VASP's mean charges of an element differed by 0.01 e in the median, and by about 0.3 e at most, in perchlorates, where our DFT code's match a calculation with all the electrons."}, "notes": ["Sites are numbered by element in the order of the structure's list, and are given only where an element's atoms differ by 0.05 e or more.", "A Bader charge is not an oxidation state: in a salt it's usually smaller, and in an alloy it also counts how the atoms share the space.", "Our own script averages the atoms' charges, and gives any maximum of the density on a bond between two like atoms of a non-metal or metalloid to those atoms.", "The remaining notes are on the crystal's structure and ground state.", "The gap in r²SCAN is typically 20 to 30% too narrow, by our tests."], "structure": {"cell": {"a": 4.341, "b": 6.446, "c": 10.413, "alpha": 77.23, "beta": 88.77, "gamma": 86.83}, "sites": [["Ba", "2i", 0.2163, 0.1831, 0.0754], ["Ba", "2i", 0.2611, 0.7221, 0.5905], ["B", "2i", 0.3088, 0.6259, 0.2064], ["B", "2i", 0.3343, 0.1422, 0.6822], ["O", "2i", 0.1973, 0.4285, 0.2444], ["O", "2i", 0.2271, 0.1572, 0.5583], ["O", "2i", 0.285, 0.9764, 0.7841], ["O", "2i", 0.2873, 0.7509, 0.0836], ["O", "2i", 0.4715, 0.6894, 0.3088]], "relaxed_in": "r²SCAN", "starting_structure": "a calculated one from the Materials Project"}, "values": {"mean_charges_e": {"Ba": 1.64, "B": 2.4, "O": -1.61}, "charges_of_unlike_sites_e": {"O1": -1.6, "O2": -1.6, "O3": -1.6, "O4": -1.61, "O5": -1.66}, "mean_basin_volumes_Å3": {"Ba": 25.5, "B": 1.8, "O": 17.4}}, "ground_state": {"method": "r²SCAN", "program": "our DFT code", "energy_above_hull_meV_per_atom": 9, "magnetic_order": "none"}, "run_times": {"this_property": ["Our DFT code, r²SCAN single point with Bader charges (18 atoms, 150 k-points): 16 s on 16 vCPUs (AMD EPYC)."]}}